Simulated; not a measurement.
{"formula": "Na2TiSi4O11·2H2O", "space_group": "P42_12", "property": "relaxed structure and formation energy", "method": {"name": "r²SCAN", "program": "dft", "known_error": "On oxides and halides in our tests, it missed measured formation enthalpies by 0.07 eV per atom and volumes by 1% on average. Its competing phases and elements may have used any of our builds. Put on one zero, their energies agreed within 0.13 meV per atom in nine of ten, but about one magnetic run in fifty ended in another state."}, "notes": ["The hull is built from a list of measured and predicted phases of these elements, in the same method. Most of those were relaxed by a learned potential and then loosely by DFT, which in a few left the potential's cell as it was.", "In our tests the cohesive energies of 22 transition metals missed by 0.4 eV per atom on average, and a compound carries its elements' errors in proportion.", "A label such as O1 counts that element's sites, in the structure's order.", "A real form can lie above another if it is made at high pressure or temperature. DFT can also misrank two forms, as r²SCAN puts rutile above anatase, and hcp Co above bcc.", "In a wide-gap oxide of Ti, V, Nb, Ta, Mo or W, the gap in r²SCAN is typically 0 to 15% below the measured edge of absorption, by our tests."], "caution": "Some of these results are doubtful; see the notes after them.", "values": {"formation_energy_eV_per_atom": -2.464, "energy_above_hull_meV_per_atom": 11, "cohesive_energy_eV_per_atom": 5.46, "band_gap_eV": 4.8, "gap_is_direct": false, "least_direct_gap_eV": 4.82, "density_g_per_cm3": 2.41, "volume_Å3_per_atom": 12.03, "magnetic_order": "none", "dimensions_of_bonding": 3, "is_polar": false, "nearest_neighbours_Å": {"H–O": 0.98, "Si–O": 1.59, "Ti–O": 1.72, "Na–O": 2.37}, "neighbours": {"Na": "6 O (4 at 2.37 and 2 at 2.50 Å)", "Ti": "5 O (1 at 1.72 and 4 at 1.95 Å) [TiO₅ square pyramid]", "H": "1 O at 0.98 Å, facing 1 O at 1.94 Å (O–H···O 158°)", "Si": "4 O at 1.59 to 1.63 Å [SiO₄ tetrahedron, angles 105 to 114°]", "O1": "1 Ti at 1.72 Å", "O2": "2 H at 0.98 Å (109° apart) and 2 Na at 2.37 Å (Na–O–Na 98°)", "O3": "2 Si at 1.61 Å (176° apart)", "O4": "2 Si at 1.62 and 1.63 Å (149° apart) and 1 Na at 2.50 Å", "O5": "1 Si at 1.59 Å, 1 Ti at 1.95 Å (Si–O–Ti 143°) and 1 Na at 2.37 Å"}, "shortest_distances_of_other_pairs_Å": {"Na–Si": 3.05, "Si–Si": 3.13, "Ti–Si": 3.36, "Na–Na": 3.57, "Na–Ti": 3.72}, "lowest_mixture_of_other_formulas": [{"formula": "NaSi2O4(OH)·H2O", "space_group": "Fdd2", "share_of_atoms": 0.5, "formation_energy_eV_per_atom": -2.179, "structure_is_from": "the Materials Project"}, {"formula": "Na2Ti2Si2O9", "space_group": "Pbcn", "share_of_atoms": 0.312, "formation_energy_eV_per_atom": -3.009, "structure_is_from": "the Materials Project"}, {"formula": "SiO2", "space_group": "P3_221", "share_of_atoms": 0.125, "formation_energy_eV_per_atom": -3.021, "structure_is_from": "the Materials Project"}, {"formula": "H2O", "space_group": "Cmc2_1", "share_of_atoms": 0.062, "formation_energy_eV_per_atom": -1.045, "structure_is_from": "the Materials Project"}], "energy_above_that_mixture_meV_per_atom": 8}, "measured": ["Measured at an unlisted temperature: a = 7.374 Å and c = 10.709 Å (Ferdov et al., Acta Crystallographica E, 2007; COD 2215786). The relaxed volume is 0.8% smaller. In the measured cell, the relaxed fractional coordinates put every atom but H within 0.09 Å of its measured place, and every H within 0.29 Å. A measured place of H is often rough, above all where it was found with X-rays, which hardly see H and put it too near the atom that it is bonded to.", "Measured: volume 12.13 Å³/atom (293 K, diffraction)."], "structure": {"cell": {"a": 7.354, "c": 10.679}, "sites": [["Na", "4d", 0, 0, 0.1672], ["Ti", "2c", 0, 0.5, 0.218], ["H", "8g", 0.1284, 0.2791, 0.0128], ["Si", "8g", 0.1792, 0.7424, 0.6458], ["O", "2c", 0, 0.5, 0.0572], ["O", "4e", 0.1493, 0.1493, 0], ["O", "4f", 0.2868, 0.2868, 0.5], ["O", "8g", 0.0383, 0.2481, 0.675], ["O", "8g", 0.1131, 0.7311, 0.2619]], "relaxed_in": "r²SCAN", "before_relaxation": {"source": "a measured one from the Crystallography Open Database", "space_group": "P42_12", "cell": {"a": 7.374, "c": 10.709}, "sites": [["Na", "4d", 0, 0, 0.1693], ["Ti", "2c", 0, 0.5, 0.2231], ["H", "8g", 0.148, 0.251, 0.001], ["Si", "8g", 0.1804, 0.7397, 0.6438], ["O", "2c", 0, 0.5, 0.0654], ["O", "4e", 0.1476, 0.1476, 0], ["O", "4f", 0.2846, 0.2846, 0.5], ["O", "8g", 0.0354, 0.2502, 0.6724], ["O", "8g", 0.1189, 0.7289, 0.2635]]}}, "notes_on_the_results": {"notes": ["DFT reaches this structure both by itself and after a learned potential has taken the relaxation's first steps. No distortion of lower symmetry was looked for, except any that an order of spins or orbitals brings, so the crystal may be unstable against one.", "Through its 6 O, Na shares edges with 1 Na and 2 Si, and corners with 2 Ti and 2 Si. Through its 5 O, Ti shares corners with 4 Na and 4 Si. Through its 4 O, Si shares an edge with 1 Na, and corners with 1 Na, 1 Ti and 3 Si (Si–O–Si 149 to 176°).", "The formation energy is relative to bcc Na, ω-Ti (lower in r²SCAN than its usual form), H₂ molecules, diamond Si and O₂ molecules.", "The crystal lies 11 meV per atom above another structure of this formula, a measured one (COD 9001637) in space group P2_1/c. That structure has a formation energy of −2.475 eV per atom and 11.1 Å³ per atom, and is listed with 48 atoms in its primitive cell. On its own mesh of k-points, that structure's gap is 3.9 eV in r²SCAN.", "The relaxed crystal is itself among the listed phases, one from the Materials Project, and the Materials Project or the COD lists a sample in its space group.", "No moments survive from a start with parallel spins.", "The band gap is indirect, from M to R. The least direct gap lies at a point near k = (0.35, 0.35, 0). Here k is in the reciprocal axes of the conventional cell."]}, "run_times": {"relaxation_and_ground_state": ["The learned potential PET-MAD, first guess at the structure, which DFT may not use (48 atoms): 14 s on 4 vCPUs (AMD EPYC).", "r²SCAN single point, 3 runs (48 atoms): from 16 s (64 k-points) to 19 s (3×3×3 k-mesh, spin-polarised) on 16 vCPUs (AMD EPYC), summing to 52 s.", "r²SCAN relaxation, 2 runs (48 atoms): 25 s (3×3×3 k-mesh, 6 steps) and 25 s (18 k-points, 9 steps) on 16 vCPUs (AMD EPYC).", "r²SCAN single point with band energies, 3 runs (48 atoms, 3×3×3 k-mesh): from 12 s (bands at 6 k-points) to 32 s (bands at 29 k-points) on 16 vCPUs (AMD EPYC), summing to 69 s.", "Together these used 47 vCPU-minutes."]}}